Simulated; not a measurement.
{"material": "amorphous Lu₀.₉Hf₀.₁O₀.₉₄N₀.₄ on 4H-SiC", "family": "amorphous insulators on GaN and silicon carbide", "design": {"channel": "4H-SiC", "host": "Lu", "guest": "Hf", "share": 0.1, "nitrogen": 0.3}, "what": "one periodic stack of amorphous Lu₀.₉Hf₀.₁O₀.₉₄N₀.₄ and 4H-SiC(0001), with two interfaces", "formula": "Hf4Lu38C120H24N20O47Si120", "method": "Quenched from the melt with the learned potential PET-MAD, and partly relaxed in r²SCAN with the channel's inner planes held. The barriers use this stack's line-up, HSE06 edges for the channel, and dielectric-dependent PBE0 edges for the vibrating glass. The channel is two mirrored halves, whose backs are capped with hydrogen and face each other across a gap.", "check_against_measurements": {"summary": "Barriers for holes were compared with 18 photoemission values from three groups, mostly of simple oxides on GaN. A change of insulator within one group's values was 0.63 eV off, against 1.03 eV for predicting no change, but among the metal oxides alone it was hardly better than predicting no change. Barriers for electrons failed the same check (1.6 eV off, no better than no change), and oxynitrides, the interface's own dipole and the other properties are unchecked.", "properties": {"barrier for holes": {"bar": "missed, with an error in a change of 0.63 eV, where 0.5 was allowed and predicting no change gives 1.03", "least_change_taken_as_resolved": "0.65 eV"}}, "failed": {"barrier for electrons": "an error in a change of 1.63 eV, against a bar of 0.50 and 1.60 for predicting no change"}}, "known_limit": "Against 12 measured cases on GaN and SiC, ten of this method's conduction edges were within about 0.8 eV, as often high as low. MgO's was about 3 eV too low, and that of an oxide of Al and Ti 1.5 eV too high. So a change in the barrier for electrons between insulators was no better than predicting none.", "caveats": ["By our own rule, a cell is partly crystallised if its cations' strongest Bragg peak is over half a perfect crystal's. Glassy ones have 0.15 to 0.4 of it, and some lie between.", "The hybrid's gaps of these glasses can miss those of real films by about 2 eV either way. Silica's is 9.9 eV against a measured 8.9 (Afanas'ev and Stesmans, 2000), and MgO's barriers on GaN are 2.3 eV for holes and 0.1 for electrons, against a measured 1.2 and 2.8 (Supardan and colleagues, 2019)."], "quench_ps": 13.8, "partly_crystallised": false, "strongest_bragg_peak_of_the_cations": 0.215, "barriers_ev": {"electrons": -0.447, "holes": 1.054}, "r2scan_gap_at_one_k_point_ev": 1.586, "largest_force_left_ev_angstrom": 0.08, "structure_from_learned_potential": {"lattice_angstrom": [[9.228, 5.328, 0.0], [-9.228, 5.328, 0.0], [0.0, 0.0, 44.708]], "sites_fractional": [["Si", 0.9964, 0.4981, 0.6149], ["Si", 0.1623, 0.8317, 0.6117], ["Si", 0.9971, 0.0054, 0.6145], ["Si", 0.1659, 0.3359, 0.6121], ["Si", 0.3318, 0.6648, 0.6119], ["Si", 0.3285, 0.1691, 0.6146], ["Si", 0.4979, 0.4992, 0.6152], ["Si", 0.666, 0.8357, 0.6136], ["Si", 0.4941, 0.9996, 0.6131], ["Si", 0.6614, 0.3353, 0.6124], ["Si", 0.8322, 0.6686, 0.6154], ["Si", 0.8255, 0.1651, 0.6107], ["C", 0.1633, 0.6642, 0.5993], ["C", 0.3293, 0.0006, 0.5994], ["C", 0.1635, 0.168, 0.5989], ["C", 0.333, 0.5005, 0.5986], ["C", 0.4987, 0.8347, 0.5994], ["C", 0.4955, 0.3332, 0.599], ["C", 0.6661, 0.6683, 0.6005], ["C", 0.8301, 1.0, 0.5987], ["C", 0.6597, 0.1665, 0.5986], ["C", 0.8322, 0.5022, 0.6], ["C", 0.9964, 0.8355, 0.6], ["C", 0.9961, 0.3331, 0.5992], ["Si", 0.1656, 0.6657, 0.5567], ["Si", 0.3328, 0.0005, 0.5568], ["Si", 0.1663, 0.1667, 0.5569], ["Si", 0.3337, 0.4998, 0.5566], ["Si", 0.5001, 0.8336, 0.5567], ["Si", 0.4988, 0.3334, 0.557], ["Si", 0.6668, 0.6668, 0.5575], ["Si", 0.833, 0.9996, 0.5565], ["Si", 0.6649, 0.1665, 0.5563], ["Si", 0.8333, 0.501, 0.5573], ["Si", 0.9988, 0.8336, 0.5572], ["Si", 0.9995, 0.3336, 0.5567], ["C", 0.1667, 0.5, 0.5427], ["C", 0.3333, 0.8333, 0.5427], ["C", 0.1667, 1.0, 0.5427], ["C", 0.3333, 0.3333, 0.5427], ["C", 0.5, 0.6667, 0.5427], ["C", 0.5, 0.1667, 0.5427], ["C", 0.6667, 0.5, 0.5427], ["C", 0.8333, 0.8333, 0.5427], ["C", 0.6667, 1.0, 0.5427], ["C", 0.8333, 0.3333, 0.5427], ["C", 0.0, 0.6667, 0.5427], ["C", 0.0, 0.1667, 0.5427], ["Si", 0.1667, 0.5, 0.5003], ["Si", 0.3333, 0.8333, 0.5003], ["Si", 0.1667, 1.0, 0.5003], ["Si", 0.3333, 0.3333, 0.5003], ["Si", 0.5, 0.6667, 0.5003], ["Si", 0.5, 0.1667, 0.5003], ["Si", 0.6667, 0.5, 0.5003], ["Si", 0.8333, 0.8333, 0.5003], ["Si", 0.6667, 1.0, 0.5003], ["Si", 0.8333, 0.3333, 0.5003], ["Si", 0.0, 0.6667, 0.5003], ["Si", 0.0, 0.1667, 0.5003], ["C", 0.1667, 0.6667, 0.4862], ["C", 0.3333, 0.0, 0.4862], ["C", 0.1667, 0.1667, 0.4862], ["C", 0.3333, 0.5, 0.4862], ["C", 0.5, 0.8333, 0.4862], ["C", 0.5, 0.3333, 0.4862], ["C", 0.6667, 0.6667, 0.4862], ["C", 0.8333, 0.0, 0.4862], ["C", 0.6667, 0.1667, 0.4862], ["C", 0.8333, 0.5, 0.4862], ["C", 0.0, 0.8333, 0.4862], ["C", 0.0, 0.3333, 0.4862], ["Si", 0.1667, 0.6667, 0.444], ["Si", 0.3333, 0.0, 0.444], ["Si", 0.1667, 0.1667, 0.444], ["Si", 0.3333, 0.5, 0.444], ["Si", 0.5, 0.8333, 0.444], ["Si", 0.5, 0.3333, 0.444], ["Si", 0.6667, 0.6667, 0.444], ["Si", 0.8333, 0.0, 0.444], ["Si", 0.6667, 0.1667, 0.444], ["Si", 0.8333, 0.5, 0.444], ["Si", 0.0, 0.8333, 0.444], ["Si", 0.0, 0.3333, 0.444], ["C", 1.0, 0.5, 0.43], ["C", 0.1667, 0.8333, 0.43], ["C", 0.0, 0.0, 0.43], ["C", 0.1667, 0.3333, 0.43], ["C", 0.3333, 0.6667, 0.43], ["C", 0.3333, 0.1667, 0.43], ["C", 0.5, 0.5, 0.43], ["C", 0.6667, 0.8333, 0.43], ["C", 0.5, 1.0, 0.43], ["C", 0.6667, 0.3333, 0.43], ["C", 0.8333, 0.6667, 0.43], ["C", 0.8333, 0.1667, 0.43], ["Si", 1.0, 0.5, 0.3877], ["Si", 0.1667, 0.8333, 0.3877], ["Si", 0.0, 0.0, 0.3877], ["Si", 0.1667, 0.3333, 0.3877], ["Si", 0.3333, 0.6667, 0.3877], ["Si", 0.3333, 0.1667, 0.3877], ["Si", 0.5, 0.5, 0.3877], ["Si", 0.6667, 0.8333, 0.3877], ["Si", 0.5, 1.0, 0.3877], ["Si", 0.6667, 0.3333, 0.3877], ["Si", 0.8333, 0.6667, 0.3877], ["Si", 0.8333, 0.1667, 0.3877], ["C", 0.1667, 0.6667, 0.3736], ["C", 0.3333, 0.0, 0.3736], ["C", 0.1667, 0.1667, 0.3736], ["C", 0.3333, 0.5, 0.3736], ["C", 0.5, 0.8333, 0.3736], ["C", 0.5, 0.3333, 0.3736], ["C", 0.6667, 0.6667, 0.3736], ["C", 0.8333, 0.0, 0.3736], ["C", 0.6667, 0.1667, 0.3736], ["C", 0.8333, 0.5, 0.3736], ["C", 0.0, 0.8333, 0.3736], ["C", 0.0, 0.3333, 0.3736], ["H", 0.1667, 0.6667, 0.3496], ["H", 0.3333, 0.0, 0.3496], ["H", 0.1667, 0.1667, 0.3496], ["H", 0.3333, 0.5, 0.3496], ["H", 0.5, 0.8333, 0.3496], ["H", 0.5, 0.3333, 0.3496], ["H", 0.6667, 0.6667, 0.3496], ["H", 0.8333, 0.0, 0.3496], ["H", 0.6667, 0.1667, 0.3496], ["H", 0.8333, 0.5, 0.3496], ["H", 0.0, 0.8333, 0.3496], ["H", 0.0, 0.3333, 0.3496], ["Si", 0.0022, 0.503, 0.0024], ["Si", 0.1691, 0.8351, 0.0002], ["Si", 0.9996, 0.0, 0.9978], ["Si", 0.1699, 0.3384, 0.9983], ["Si", 0.3327, 0.669, 0.9999], ["Si", 0.3339, 0.1649, 0.0003], ["Si", 0.5005, 0.4993, 0.0004], ["Si", 0.6629, 0.8351, 0.9986], ["Si", 0.4999, 0.0018, 0.001], ["Si", 0.6674, 0.3326, 0.999], ["Si", 0.8356, 0.6695, 0.9974], ["Si", 0.8353, 0.1699, 0.9999], ["C", 0.1675, 0.6676, 0.0152], ["C", 0.3348, 0.0015, 0.0153], ["C", 0.1662, 0.1676, 0.0127], ["C", 0.3352, 0.5019, 0.014], ["C", 0.4997, 0.8351, 0.0144], ["C", 0.5011, 0.3331, 0.014], ["C", 0.668, 0.6688, 0.0129], ["C", 0.8331, 0.0013, 0.0129], ["C", 0.6689, 0.1686, 0.0141], ["C", 0.8325, 0.502, 0.0133], ["C", 0.9992, 0.8345, 0.0134], ["C", 0.0016, 0.3346, 0.014], ["Si", 0.1665, 0.6665, 0.0568], ["Si", 0.3334, 0.0002, 0.0566], ["Si", 0.1663, 0.1665, 0.0555], ["Si", 0.3336, 0.5001, 0.056], ["Si", 0.5001, 0.8335, 0.0563], ["Si", 0.5002, 0.3332, 0.0561], ["Si", 0.6673, 0.6674, 0.0556], ["Si", 0.8333, 1.0, 0.0556], ["Si", 0.6671, 0.1671, 0.0563], ["Si", 0.8334, 0.5008, 0.056], ["Si", 0.9994, 0.8336, 0.0556], ["Si", 0.0004, 0.3336, 0.0563], ["C", 0.1667, 0.5, 0.0703], ["C", 0.3333, 0.8333, 0.0703], ["C", 0.1667, 1.0, 0.0703], ["C", 0.3333, 0.3333, 0.0703], ["C", 0.5, 0.6667, 0.0703], ["C", 0.5, 0.1667, 0.0703], ["C", 0.6667, 0.5, 0.0703], ["C", 0.8333, 0.8333, 0.0703], ["C", 0.6667, 1.0, 0.0703], ["C", 0.8333, 0.3333, 0.0703], ["C", 0.0, 0.6667, 0.0703], ["C", 0.0, 0.1667, 0.0703], ["Si", 0.1667, 0.5, 0.1126], ["Si", 0.3333, 0.8333, 0.1126], ["Si", 0.1667, 1.0, 0.1126], ["Si", 0.3333, 0.3333, 0.1126], ["Si", 0.5, 0.6667, 0.1126], ["Si", 0.5, 0.1667, 0.1126], ["Si", 0.6667, 0.5, 0.1126], ["Si", 0.8333, 0.8333, 0.1126], ["Si", 0.6667, 1.0, 0.1126], ["Si", 0.8333, 0.3333, 0.1126], ["Si", 0.0, 0.6667, 0.1126], ["Si", 0.0, 0.1667, 0.1126], ["C", 0.1667, 0.6667, 0.1267], ["C", 0.3333, 0.0, 0.1267], ["C", 0.1667, 0.1667, 0.1267], ["C", 0.3333, 0.5, 0.1267], ["C", 0.5, 0.8333, 0.1267], ["C", 0.5, 0.3333, 0.1267], ["C", 0.6667, 0.6667, 0.1267], ["C", 0.8333, 0.0, 0.1267], ["C", 0.6667, 0.1667, 0.1267], ["C", 0.8333, 0.5, 0.1267], ["C", 0.0, 0.8333, 0.1267], ["C", 0.0, 0.3333, 0.1267], ["Si", 0.1667, 0.6667, 0.169], ["Si", 0.3333, 0.0, 0.169], ["Si", 0.1667, 0.1667, 0.169], ["Si", 0.3333, 0.5, 0.169], ["Si", 0.5, 0.8333, 0.169], ["Si", 0.5, 0.3333, 0.169], ["Si", 0.6667, 0.6667, 0.169], ["Si", 0.8333, 0.0, 0.169], ["Si", 0.6667, 0.1667, 0.169], ["Si", 0.8333, 0.5, 0.169], ["Si", 0.0, 0.8333, 0.169], ["Si", 0.0, 0.3333, 0.169], ["C", 1.0, 0.5, 0.1829], ["C", 0.1667, 0.8333, 0.1829], ["C", 0.0, 0.0, 0.1829], ["C", 0.1667, 0.3333, 0.1829], ["C", 0.3333, 0.6667, 0.1829], ["C", 0.3333, 0.1667, 0.1829], ["C", 0.5, 0.5, 0.1829], ["C", 0.6667, 0.8333, 0.1829], ["C", 0.5, 1.0, 0.1829], ["C", 0.6667, 0.3333, 0.1829], ["C", 0.8333, 0.6667, 0.1829], ["C", 0.8333, 0.1667, 0.1829], ["Si", 1.0, 0.5, 0.2253], ["Si", 0.1667, 0.8333, 0.2253], ["Si", 0.0, 0.0, 0.2253], ["Si", 0.1667, 0.3333, 0.2253], ["Si", 0.3333, 0.6667, 0.2253], ["Si", 0.3333, 0.1667, 0.2253], ["Si", 0.5, 0.5, 0.2253], ["Si", 0.6667, 0.8333, 0.2253], ["Si", 0.5, 1.0, 0.2253], ["Si", 0.6667, 0.3333, 0.2253], ["Si", 0.8333, 0.6667, 0.2253], ["Si", 0.8333, 0.1667, 0.2253], ["C", 0.1667, 0.6667, 0.2394], ["C", 0.3333, 0.0, 0.2394], ["C", 0.1667, 0.1667, 0.2394], ["C", 0.3333, 0.5, 0.2394], ["C", 0.5, 0.8333, 0.2394], ["C", 0.5, 0.3333, 0.2394], ["C", 0.6667, 0.6667, 0.2394], ["C", 0.8333, 0.0, 0.2394], ["C", 0.6667, 0.1667, 0.2394], ["C", 0.8333, 0.5, 0.2394], ["C", 0.0, 0.8333, 0.2394], ["C", 0.0, 0.3333, 0.2394], ["H", 0.1667, 0.6667, 0.2633], ["H", 0.3333, 0.0, 0.2633], ["H", 0.1667, 0.1667, 0.2633], ["H", 0.3333, 0.5, 0.2633], ["H", 0.5, 0.8333, 0.2633], ["H", 0.5, 0.3333, 0.2633], ["H", 0.6667, 0.6667, 0.2633], ["H", 0.8333, 0.0, 0.2633], ["H", 0.6667, 0.1667, 0.2633], ["H", 0.8333, 0.5, 0.2633], ["H", 0.0, 0.8333, 0.2633], ["H", 0.0, 0.3333, 0.2633], ["N", 0.0294, 0.9169, 0.7202], ["N", 0.0231, 0.2825, 0.8355], ["Lu", 0.4705, 0.615, 0.8036], ["Lu", 0.3136, 0.8511, 0.7445], ["N", 0.0615, 0.5095, 0.9127], ["Lu", 0.5638, 0.4994, 0.8669], ["O", 0.5022, 0.4922, 0.9632], ["Lu", 0.9395, 0.7236, 0.7501], ["O", 0.1412, 0.8392, 0.9026], ["O", 0.9221, 0.5132, 0.8252], ["Lu", 0.4965, 0.1886, 0.681], ["Lu", 0.271, 0.12, 0.7403], ["O", 0.6527, 0.7057, 0.7724], ["O", 0.807, 0.1535, 0.6474], ["O", 0.453, 0.8049, 0.7693], ["N", 0.482, 0.9523, 0.8985], ["O", 0.6684, 0.8462, 0.6514], ["N", 0.321, 0.1685, 0.6529], ["N", 0.6614, 0.6989, 0.8387], ["Lu", 0.5872, 0.8221, 0.8695], ["O", 0.4409, 0.4041, 0.7815], ["N", 0.8332, 0.6666, 0.9579], ["N", 0.1578, 0.8323, 0.8403], ["O", 0.3917, 0.6572, 0.8894], ["O", 0.2324, 0.5059, 0.7866], ["Lu", 0.8432, 0.8418, 0.6851], ["O", 0.6623, 0.7014, 0.711], ["Lu", 0.1742, 0.653, 0.8131], ["Lu", 0.2706, 0.7714, 0.8773], ["Lu", 0.9078, 0.1193, 0.8696], ["O", 0.9848, 0.9899, 0.9609], ["O", 0.3375, 0.1579, 0.9638], ["N", 0.493, 0.499, 0.6528], ["Lu", 0.7998, 0.8797, 0.8088], ["O", 0.9433, 0.3191, 0.7586], ["O", 0.7554, 0.0097, 0.7766], ["O", 0.1296, 0.7451, 0.7733], ["Lu", 0.8228, 0.4826, 0.6783], ["Lu", 0.4804, 0.2567, 0.8054], ["O", 0.4146, 0.4286, 0.9051], ["O", 0.9286, 0.7954, 0.7957], ["Lu", 0.5428, 0.9818, 0.8], ["Lu", 0.6325, 0.8442, 0.7407], ["O", 0.6591, 0.338, 0.6491], ["Lu", 0.9058, 0.7033, 0.8422], ["Hf", 0.0067, 0.3156, 0.9327], ["O", 0.37, 0.4465, 0.8397], ["N", 0.0873, 0.2305, 0.9011], ["Lu", 0.6597, 0.4843, 0.9343], ["Lu", 0.2304, 0.4374, 0.875], ["Lu", 0.8827, 0.3134, 0.8056], ["Lu", 0.031, 0.6764, 0.9359], ["Lu", 0.5622, 0.5024, 0.7381], ["Lu", 0.6631, 0.0344, 0.9324], ["Lu", 0.4515, 0.6283, 0.934], ["Lu", 0.5018, 0.6673, 0.6778], ["Lu", 0.5934, 0.1455, 0.8712], ["O", 0.1588, 0.8243, 0.6489], ["Lu", 0.2858, 0.7823, 0.6786], ["N", 0.6555, 0.8378, 0.9597], ["Lu", 0.2652, 0.251, 0.9307], ["O", 0.1173, 0.1241, 0.7747], ["O", 0.6616, 0.2257, 0.791], ["N", 0.3703, 0.0438, 0.7755], ["Lu", 0.7365, 0.3039, 0.743], ["O", 0.1161, 0.2713, 0.7145], ["O", 0.4887, 0.9957, 0.6508], ["N", 0.9919, 0.0147, 0.6531], ["N", 0.1778, 0.8329, 0.9635], ["O", 0.9525, 0.9473, 0.8495], ["O", 0.5073, 0.012, 0.9646], ["Hf", 0.6624, 0.0296, 0.6812], ["O", 0.1819, 0.6572, 0.717], ["O", 0.6596, 0.6666, 0.9091], ["O", 0.3221, 0.9843, 0.7055], ["O", 0.1643, 0.3406, 0.6489], ["O", 0.8204, 0.5545, 0.8837], ["O", 0.3779, 0.5288, 0.7158], ["O", 0.9914, 0.4933, 0.6518], ["O", 0.7698, 0.9495, 0.9024], ["O", 0.4129, 0.7781, 0.8301], ["O", 0.2659, 0.1456, 0.8282], ["Lu", 0.9853, 0.1957, 0.6743], ["O", 0.3367, 0.6666, 0.6489], ["Lu", 0.3366, 0.9887, 0.9343], ["Lu", 0.1987, 0.2962, 0.8084], ["N", 0.7017, 0.2165, 0.7], ["O", 0.8408, 0.1803, 0.9626], ["O", 0.3339, 0.6733, 0.9641], ["N", 0.4405, 0.2923, 0.7157], ["Lu", 0.9518, 0.1171, 0.7451], ["Hf", 0.8119, 0.8384, 0.9358], ["Hf", 0.93, 0.4472, 0.8759], ["O", 0.8381, 0.6699, 0.6532], ["O", 0.6701, 0.3351, 0.9627], ["O", 0.1421, 0.5617, 0.857], ["N", 0.8093, 0.0122, 0.7071], ["N", 0.1691, 0.3479, 0.9605], ["Lu", 0.1808, 0.4793, 0.7383], ["O", 0.3368, 0.1357, 0.9004], ["Lu", 0.3242, 0.3483, 0.6808], ["O", 0.4921, 0.8548, 0.7045], ["Lu", 0.1614, 0.9513, 0.8004], ["Lu", 0.1706, 0.0164, 0.869], ["Lu", 0.1541, 0.9824, 0.6753], ["N", 0.7861, 0.5159, 0.7298], ["N", 0.7998, 0.2417, 0.8943], ["O", 0.5757, 0.3166, 0.8489], ["O", 0.6814, 0.0329, 0.8416]]}, "structure_after_r2scan": {"lattice_angstrom": [[9.228, 5.328, 0.0], [-9.228, 5.328, 0.0], [0.0, 0.0, 44.708]], "sites_fractional": [["Si", 0.9981, 0.4966, 0.6146], ["Si", 0.1632, 0.8306, 0.6116], ["Si", 0.9992, 0.0046, 0.6142], ["Si", 0.1679, 0.3348, 0.6118], ["Si", 0.3334, 0.6637, 0.6117], ["Si", 0.331, 0.1682, 0.6141], ["Si", 0.4987, 0.4978, 0.6147], ["Si", 0.6675, 0.8344, 0.6132], ["Si", 0.4954, 0.9975, 0.613], ["Si", 0.663, 0.334, 0.6119], ["Si", 0.833, 0.6663, 0.6149], ["Si", 0.8261, 0.1629, 0.6105], ["C", 0.1648, 0.6637, 0.5994], ["C", 0.3306, 0.999, 0.5993], ["C", 0.1657, 0.1674, 0.5987], ["C", 0.3336, 0.4997, 0.5983], ["C", 0.5, 0.8333, 0.5992], ["C", 0.4976, 0.3326, 0.5987], ["C", 0.6671, 0.6669, 0.6003], ["C", 0.8315, 0.9989, 0.5984], ["C", 0.6609, 0.1652, 0.5985], ["C", 0.8335, 0.5006, 0.5997], ["C", 0.9976, 0.834, 0.5999], ["C", 0.9972, 0.3314, 0.5992], ["Si", 0.1659, 0.6655, 0.5568], ["Si", 0.3331, 0.0003, 0.5569], ["Si", 0.1666, 0.1666, 0.5568], ["Si", 0.3338, 0.4997, 0.5565], ["Si", 0.5003, 0.8335, 0.5567], ["Si", 0.499, 0.3332, 0.5569], ["Si", 0.6669, 0.6665, 0.5574], ["Si", 0.8333, 0.9992, 0.5565], ["Si", 0.6649, 0.1661, 0.5564], ["Si", 0.8336, 0.5006, 0.5571], ["Si", 0.999, 0.8335, 0.5571], ["Si", 0.9996, 0.3332, 0.5567], ["C", 0.1667, 0.5, 0.5427], ["C", 0.3333, 0.8333, 0.5427], ["C", 0.1667, 1.0, 0.5427], ["C", 0.3333, 0.3333, 0.5427], ["C", 0.5, 0.6667, 0.5427], ["C", 0.5, 0.1667, 0.5427], ["C", 0.6667, 0.5, 0.5427], ["C", 0.8333, 0.8333, 0.5427], ["C", 0.6667, 1.0, 0.5427], ["C", 0.8333, 0.3333, 0.5427], ["C", 0.0, 0.6667, 0.5427], ["C", 0.0, 0.1667, 0.5427], ["Si", 0.1667, 0.5, 0.5003], ["Si", 0.3333, 0.8333, 0.5003], ["Si", 0.1667, 1.0, 0.5003], ["Si", 0.3333, 0.3333, 0.5003], ["Si", 0.5, 0.6667, 0.5003], ["Si", 0.5, 0.1667, 0.5003], ["Si", 0.6667, 0.5, 0.5003], ["Si", 0.8333, 0.8333, 0.5003], ["Si", 0.6667, 1.0, 0.5003], ["Si", 0.8333, 0.3333, 0.5003], ["Si", 0.0, 0.6667, 0.5003], ["Si", 0.0, 0.1667, 0.5003], ["C", 0.1667, 0.6667, 0.4862], ["C", 0.3333, 0.0, 0.4862], ["C", 0.1667, 0.1667, 0.4862], ["C", 0.3333, 0.5, 0.4862], ["C", 0.5, 0.8333, 0.4862], ["C", 0.5, 0.3333, 0.4862], ["C", 0.6667, 0.6667, 0.4862], ["C", 0.8333, 0.0, 0.4862], ["C", 0.6667, 0.1667, 0.4862], ["C", 0.8333, 0.5, 0.4862], ["C", 0.0, 0.8333, 0.4862], ["C", 0.0, 0.3333, 0.4862], ["Si", 0.1667, 0.6667, 0.444], ["Si", 0.3333, 0.0, 0.444], ["Si", 0.1667, 0.1667, 0.444], ["Si", 0.3333, 0.5, 0.444], ["Si", 0.5, 0.8333, 0.444], ["Si", 0.5, 0.3333, 0.444], ["Si", 0.6667, 0.6667, 0.444], ["Si", 0.8333, 0.0, 0.444], ["Si", 0.6667, 0.1667, 0.444], ["Si", 0.8333, 0.5, 0.444], ["Si", 0.0, 0.8333, 0.444], ["Si", 0.0, 0.3333, 0.444], ["C", 1.0, 0.5, 0.43], ["C", 0.1667, 0.8333, 0.43], ["C", 0.0, 0.0, 0.43], ["C", 0.1667, 0.3333, 0.43], ["C", 0.3333, 0.6667, 0.43], ["C", 0.3333, 0.1667, 0.43], ["C", 0.5, 0.5, 0.43], ["C", 0.6667, 0.8333, 0.43], ["C", 0.5, 1.0, 0.43], ["C", 0.6667, 0.3333, 0.43], ["C", 0.8333, 0.6667, 0.43], ["C", 0.8333, 0.1667, 0.43], ["Si", 1.0, 0.5, 0.3877], ["Si", 0.1667, 0.8333, 0.3877], ["Si", 0.0, 0.0, 0.3877], ["Si", 0.1667, 0.3333, 0.3877], ["Si", 0.3333, 0.6667, 0.3877], ["Si", 0.3333, 0.1667, 0.3877], ["Si", 0.5, 0.5, 0.3877], ["Si", 0.6667, 0.8333, 0.3877], ["Si", 0.5, 1.0, 0.3877], ["Si", 0.6667, 0.3333, 0.3877], ["Si", 0.8333, 0.6667, 0.3877], ["Si", 0.8333, 0.1667, 0.3877], ["C", 0.1667, 0.6667, 0.3736], ["C", 0.3333, 0.0, 0.3736], ["C", 0.1667, 0.1667, 0.3736], ["C", 0.3333, 0.5, 0.3736], ["C", 0.5, 0.8333, 0.3736], ["C", 0.5, 0.3333, 0.3736], ["C", 0.6667, 0.6667, 0.3736], ["C", 0.8333, 0.0, 0.3736], ["C", 0.6667, 0.1667, 0.3736], ["C", 0.8333, 0.5, 0.3736], ["C", 0.0, 0.8333, 0.3736], ["C", 0.0, 0.3333, 0.3736], ["H", 0.1667, 0.6667, 0.3496], ["H", 0.3333, 0.0, 0.3496], ["H", 0.1667, 0.1667, 0.3496], ["H", 0.3333, 0.5, 0.3496], ["H", 0.5, 0.8333, 0.3496], ["H", 0.5, 0.3333, 0.3496], ["H", 0.6667, 0.6667, 0.3496], ["H", 0.8333, 0.0, 0.3496], ["H", 0.6667, 0.1667, 0.3496], ["H", 0.8333, 0.5, 0.3496], ["H", 0.0, 0.8333, 0.3496], ["H", 0.0, 0.3333, 0.3496], ["Si", 0.0023, 0.5012, 0.0081], ["Si", 0.1687, 0.8342, 0.9994], ["Si", 0.0005, 1.0, 0.9982], ["Si", 0.1725, 0.3376, 0.9983], ["Si", 0.3351, 0.6676, 0.9998], ["Si", 0.3343, 0.1632, 0.0004], ["Si", 0.5008, 0.4975, 0.0006], ["Si", 0.6634, 0.8338, 0.9986], ["Si", 0.5005, 0.0004, 0.0007], ["Si", 0.6665, 0.3301, 0.9989], ["Si", 0.8364, 0.6702, 0.9973], ["Si", 0.8344, 0.1679, 0.9998], ["C", 0.1688, 0.6671, 0.0149], ["C", 0.3347, 0.9993, 0.0149], ["C", 0.1671, 0.1669, 0.0129], ["C", 0.3362, 0.5012, 0.0142], ["C", 0.5001, 0.834, 0.0143], ["C", 0.5017, 0.3319, 0.014], ["C", 0.6684, 0.6675, 0.0128], ["C", 0.8336, 0.0006, 0.0129], ["C", 0.669, 0.1675, 0.014], ["C", 0.8334, 0.501, 0.013], ["C", 0.0004, 0.8342, 0.0133], ["C", 0.0019, 0.333, 0.0139], ["Si", 0.1676, 0.6673, 0.0572], ["Si", 0.3333, 0.9999, 0.0564], ["Si", 0.1667, 0.1664, 0.0555], ["Si", 0.3342, 0.5, 0.0561], ["Si", 0.5004, 0.8333, 0.0562], ["Si", 0.4999, 0.3325, 0.0561], ["Si", 0.6673, 0.6676, 0.0555], ["Si", 0.8328, 0.9995, 0.0556], ["Si", 0.6665, 0.1664, 0.0561], ["Si", 0.8327, 0.5006, 0.0566], ["Si", 0.9997, 0.8339, 0.0555], ["Si", 0.0004, 0.3325, 0.057], ["C", 0.1667, 0.5, 0.0703], ["C", 0.3333, 0.8333, 0.0703], ["C", 0.1667, 1.0, 0.0703], ["C", 0.3333, 0.3333, 0.0703], ["C", 0.5, 0.6667, 0.0703], ["C", 0.5, 0.1667, 0.0703], ["C", 0.6667, 0.5, 0.0703], ["C", 0.8333, 0.8333, 0.0703], ["C", 0.6667, 1.0, 0.0703], ["C", 0.8333, 0.3333, 0.0703], ["C", 0.0, 0.6667, 0.0703], ["C", 0.0, 0.1667, 0.0703], ["Si", 0.1667, 0.5, 0.1126], ["Si", 0.3333, 0.8333, 0.1126], ["Si", 0.1667, 1.0, 0.1126], ["Si", 0.3333, 0.3333, 0.1126], ["Si", 0.5, 0.6667, 0.1126], ["Si", 0.5, 0.1667, 0.1126], ["Si", 0.6667, 0.5, 0.1126], ["Si", 0.8333, 0.8333, 0.1126], ["Si", 0.6667, 1.0, 0.1126], ["Si", 0.8333, 0.3333, 0.1126], ["Si", 0.0, 0.6667, 0.1126], ["Si", 0.0, 0.1667, 0.1126], ["C", 0.1667, 0.6667, 0.1267], ["C", 0.3333, 0.0, 0.1267], ["C", 0.1667, 0.1667, 0.1267], ["C", 0.3333, 0.5, 0.1267], ["C", 0.5, 0.8333, 0.1267], ["C", 0.5, 0.3333, 0.1267], ["C", 0.6667, 0.6667, 0.1267], ["C", 0.8333, 0.0, 0.1267], ["C", 0.6667, 0.1667, 0.1267], ["C", 0.8333, 0.5, 0.1267], ["C", 0.0, 0.8333, 0.1267], ["C", 0.0, 0.3333, 0.1267], ["Si", 0.1667, 0.6667, 0.169], ["Si", 0.3333, 0.0, 0.169], ["Si", 0.1667, 0.1667, 0.169], ["Si", 0.3333, 0.5, 0.169], ["Si", 0.5, 0.8333, 0.169], ["Si", 0.5, 0.3333, 0.169], ["Si", 0.6667, 0.6667, 0.169], ["Si", 0.8333, 0.0, 0.169], ["Si", 0.6667, 0.1667, 0.169], ["Si", 0.8333, 0.5, 0.169], ["Si", 0.0, 0.8333, 0.169], ["Si", 0.0, 0.3333, 0.169], ["C", 1.0, 0.5, 0.1829], ["C", 0.1667, 0.8333, 0.1829], ["C", 0.0, 0.0, 0.1829], ["C", 0.1667, 0.3333, 0.1829], ["C", 0.3333, 0.6667, 0.1829], ["C", 0.3333, 0.1667, 0.1829], ["C", 0.5, 0.5, 0.1829], ["C", 0.6667, 0.8333, 0.1829], ["C", 0.5, 1.0, 0.1829], ["C", 0.6667, 0.3333, 0.1829], ["C", 0.8333, 0.6667, 0.1829], ["C", 0.8333, 0.1667, 0.1829], ["Si", 1.0, 0.5, 0.2253], ["Si", 0.1667, 0.8333, 0.2253], ["Si", 0.0, 0.0, 0.2253], ["Si", 0.1667, 0.3333, 0.2253], ["Si", 0.3333, 0.6667, 0.2253], ["Si", 0.3333, 0.1667, 0.2253], ["Si", 0.5, 0.5, 0.2253], ["Si", 0.6667, 0.8333, 0.2253], ["Si", 0.5, 1.0, 0.2253], ["Si", 0.6667, 0.3333, 0.2253], ["Si", 0.8333, 0.6667, 0.2253], ["Si", 0.8333, 0.1667, 0.2253], ["C", 0.1667, 0.6667, 0.2394], ["C", 0.3333, 0.0, 0.2394], ["C", 0.1667, 0.1667, 0.2394], ["C", 0.3333, 0.5, 0.2394], ["C", 0.5, 0.8333, 0.2394], ["C", 0.5, 0.3333, 0.2394], ["C", 0.6667, 0.6667, 0.2394], ["C", 0.8333, 0.0, 0.2394], ["C", 0.6667, 0.1667, 0.2394], ["C", 0.8333, 0.5, 0.2394], ["C", 0.0, 0.8333, 0.2394], ["C", 0.0, 0.3333, 0.2394], ["H", 0.1667, 0.6667, 0.2633], ["H", 0.3333, 0.0, 0.2633], ["H", 0.1667, 0.1667, 0.2633], ["H", 0.3333, 0.5, 0.2633], ["H", 0.5, 0.8333, 0.2633], ["H", 0.5, 0.3333, 0.2633], ["H", 0.6667, 0.6667, 0.2633], ["H", 0.8333, 0.0, 0.2633], ["H", 0.6667, 0.1667, 0.2633], ["H", 0.8333, 0.5, 0.2633], ["H", 0.0, 0.8333, 0.2633], ["H", 0.0, 0.3333, 0.2633], ["N", 0.0327, 0.9151, 0.7208], ["N", 0.0457, 0.2755, 0.834], ["Lu", 0.4894, 0.6101, 0.8026], ["Lu", 0.3327, 0.8432, 0.744], ["N", 0.0469, 0.5028, 0.9165], ["Lu", 0.5836, 0.4933, 0.8662], ["O", 0.5008, 0.4883, 0.9633], ["Lu", 0.9528, 0.7178, 0.7499], ["O", 0.1539, 0.8369, 0.9006], ["O", 0.9415, 0.5104, 0.8236], ["Lu", 0.5034, 0.1829, 0.6803], ["Lu", 0.2904, 0.1133, 0.7399], ["O", 0.6691, 0.6967, 0.7714], ["O", 0.8069, 0.1493, 0.6471], ["O", 0.4691, 0.7948, 0.7695], ["N", 0.4942, 0.9577, 0.8976], ["O", 0.6707, 0.8436, 0.651], ["N", 0.3276, 0.1676, 0.6524], ["N", 0.6775, 0.6933, 0.8377], ["Lu", 0.608, 0.8101, 0.8706], ["O", 0.46, 0.3976, 0.7813], ["N", 0.8319, 0.6656, 0.958], ["N", 0.1713, 0.8262, 0.8391], ["O", 0.4021, 0.6546, 0.8896], ["O", 0.2474, 0.4992, 0.7861], ["Lu", 0.8506, 0.8381, 0.6842], ["O", 0.6717, 0.6925, 0.7098], ["Lu", 0.1907, 0.6464, 0.8131], ["Lu", 0.2912, 0.7749, 0.876], ["Lu", 0.9265, 0.1176, 0.8689], ["O", 0.9855, 0.9905, 0.9613], ["O", 0.338, 0.1539, 0.964], ["N", 0.4936, 0.4961, 0.6523], ["Lu", 0.8181, 0.8799, 0.8091], ["O", 0.9602, 0.3128, 0.7574], ["O", 0.7712, 0.0015, 0.7755], ["O", 0.1473, 0.7408, 0.7729], ["Lu", 0.825, 0.4769, 0.6779], ["Lu", 0.5003, 0.2505, 0.805], ["O", 0.4366, 0.4293, 0.9049], ["O", 0.9453, 0.7936, 0.7952], ["Lu", 0.5644, 0.9757, 0.7988], ["Lu", 0.6458, 0.8356, 0.7401], ["O", 0.6617, 0.336, 0.6486], ["Lu", 0.9222, 0.6976, 0.8405], ["Hf", 0.0113, 0.3093, 0.9325], ["O", 0.39, 0.4423, 0.8389], ["N", 0.1015, 0.2396, 0.9005], ["Lu", 0.658, 0.4818, 0.9344], ["Lu", 0.2483, 0.4342, 0.8731], ["Lu", 0.907, 0.311, 0.8045], ["Lu", 0.0286, 0.6835, 0.9331], ["Lu", 0.5751, 0.4962, 0.7375], ["Lu", 0.6676, 0.0343, 0.9323], ["Lu", 0.4585, 0.6305, 0.9347], ["Lu", 0.5067, 0.6631, 0.6776], ["Lu", 0.6176, 0.1369, 0.868], ["O", 0.1598, 0.8246, 0.6489], ["Lu", 0.2849, 0.7762, 0.6781], ["N", 0.6559, 0.8346, 0.9594], ["Lu", 0.2775, 0.2568, 0.9308], ["O", 0.1375, 0.1182, 0.7738], ["O", 0.6823, 0.2179, 0.7919], ["N", 0.3946, 0.0384, 0.7747], ["Lu", 0.7535, 0.2961, 0.7426], ["O", 0.1235, 0.2665, 0.7131], ["O", 0.4904, 0.9906, 0.6508], ["N", 0.9965, 0.015, 0.6527], ["N", 0.1753, 0.8255, 0.9627], ["O", 0.9662, 0.9432, 0.8499], ["O", 0.5099, 0.0103, 0.9642], ["Hf", 0.6662, 0.0222, 0.681], ["O", 0.1862, 0.649, 0.7167], ["O", 0.6701, 0.6741, 0.9076], ["O", 0.3261, 0.9778, 0.7055], ["O", 0.1692, 0.3395, 0.6486], ["O", 0.8283, 0.553, 0.8823], ["O", 0.3879, 0.5239, 0.716], ["O", 0.995, 0.4912, 0.6516], ["O", 0.7848, 0.9553, 0.9031], ["O", 0.4262, 0.7722, 0.8301], ["O", 0.2875, 0.1397, 0.8271], ["Lu", 0.9883, 0.1985, 0.6733], ["O", 0.3412, 0.6655, 0.6487], ["Lu", 0.3381, 0.9858, 0.9342], ["Lu", 0.2194, 0.2904, 0.807], ["N", 0.7114, 0.2147, 0.699], ["O", 0.8429, 0.1819, 0.9626], ["O", 0.3358, 0.6699, 0.9641], ["N", 0.4486, 0.2872, 0.715], ["Lu", 0.9699, 0.102, 0.7433], ["Hf", 0.816, 0.8394, 0.9364], ["Hf", 0.9394, 0.4463, 0.8772], ["O", 0.8391, 0.6649, 0.6525], ["O", 0.6727, 0.3362, 0.9626], ["O", 0.151, 0.556, 0.859], ["N", 0.8139, 0.0054, 0.7067], ["N", 0.1715, 0.3464, 0.9607], ["Lu", 0.1892, 0.4721, 0.7381], ["O", 0.3279, 0.1294, 0.9017], ["Lu", 0.3286, 0.3436, 0.6804], ["O", 0.4957, 0.8494, 0.7049], ["Lu", 0.1812, 0.9452, 0.7989], ["Lu", 0.1841, 0.0118, 0.8674], ["Lu", 0.1609, 0.9857, 0.675], ["N", 0.7979, 0.508, 0.73], ["N", 0.8134, 0.2371, 0.8929], ["O", 0.5942, 0.3092, 0.8487], ["O", 0.703, 0.0194, 0.8407]]}, "definitions": "The barrier for holes is the channel's valence edge less the insulator's, and that for electrons is the insulator's conduction edge less the channel's. By our own rule, the glass's valence edge passes over one filled level for every 20 anions, which in oxides usually puts it 0.2 to 0.7 eV under the highest, and with nitrogen can put it further. Its conduction edge passes over up to as many empty levels that are spread over fewer than ten atoms.", "run_times": ["r²SCAN and HSE06 on the channel's crystal (8 atoms): 8 s on 16 vCPUs (Intel Xeon).", "melt, quench and vibrations of the glass with PET-MAD, 6 runs (101 atoms): 1,568 to 1,692 s each on 4 vCPUs (AMD EPYC).", "r²SCAN relaxation of the glass in the DFT code, 6 runs (101 atoms): 495 to 1,159 s each on 16 vCPUs (AMD EPYC, Intel Xeon).", "levels of the glass in the DFT code, once with HSE06 and twice with dielectric-dependent PBE0, 6 runs (101 atoms): 667 to 1,086 s each on 16 vCPUs (AMD EPYC, Intel Xeon).", "melt and quench of the insulator on the channel with PET-MAD, 10 runs (277 atoms): 819 to 1,585 s each on 16 vCPUs (AMD EPYC, Intel Xeon).", "r²SCAN relaxation of the stack in the DFT code, 10 runs (373 atoms): 244 to 989 s each on 16 vCPUs (AMD EPYC, Intel Xeon)."]}